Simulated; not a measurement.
{"formula": "CaPt5P2", "space_group": "Immm", "property": "electric field gradients and quadrupole couplings", "method": {"name": "r²SCAN", "program": "dft", "known_error": "In our tests on 74 crystals, 83 quadrupole couplings of various elements lay typically 10% from the measured ones, and within 25% four times in five, though small ones can be far off."}, "notes": ["The gradients are for atoms at rest. Vzz is the tensor's principal value of largest size. A coupling is the size of eQVzz/h, for the isotope's tabulated quadrupole moment Q (Stone, IAEA, INDC(NDS)-0833, 2021). A site's number counts its element's sites in the structure's order.", "Spin–orbit coupling is left out, which can move the gradients at and beside Pt. In our tests it moved some heavy elements' by next to nothing, and Bi's in Bi₂Se₃ by over half."], "caution": "Some of these results are doubtful; see the notes after them.", "structure": {"cell": {"a": 4.073, "b": 6.916, "c": 9.42}, "sites": [["Ca", "2a", 0, 0, 0], ["Pt", "2d", 0.5, 0, 0.5], ["Pt", "8l", 0, 0.2068, 0.3511], ["P", "4j", 0.5, 0, 0.2515]], "relaxed_in": "r²SCAN", "starting_structure": "a calculated one from the Alexandria database"}, "values": {"sites": {"Ca": {"Vzz_1e21_V_per_m2": 2.13, "asymmetry": 0.2, "Vzz_axis": "along c", "isotope": "43Ca", "quadrupole_coupling_size_MHz": 2.1, "highest_NQR_line_MHz": 0.449}, "Pt1": {"Vzz_1e21_V_per_m2": null}, "Pt2": {"Vzz_1e21_V_per_m2": null}, "P": {"Vzz_1e21_V_per_m2": 5.58, "asymmetry": 0.04}}}, "ground_state": {"method": "r²SCAN", "program": "dft", "energy_above_hull_meV_per_atom": 94, "magnetic_order": "none"}, "notes_on_the_results": {"notes": ["In 10²¹ V/m², Vzz comes out as −5.91 (asymmetry 0.53) at Pt1 and −5.66 (asymmetry 0.22) at Pt2. That isn't given as a value, since it's what is left of large parts that cancel, on which our codes have disagreed.", "At P, a coarser mesh of k-points may change the gradient by up to a quarter, or by 0.04 × 10²¹ V/m² where it is small."]}, "run_times": {"this_property": ["r²SCAN single point with electric field gradients, 2 runs (8 atoms): 10 s (1,536 k-points) and 23 s (2,880 k-points) on 16 vCPUs."]}}